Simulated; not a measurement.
{"formula": "ScPd5Si", "space_group": "P4/mmm", "property": "electric field gradients and quadrupole couplings", "method": {"name": "r²SCAN", "program": "our DFT code", "known_error": "In our tests on 74 crystals, 83 quadrupole couplings of various elements lay typically 10% from the measured ones, and within 25% four times in five, though small ones can be far off."}, "notes": ["The gradients are for atoms at rest. Vzz is the tensor's principal value of largest size. A coupling is the size of eQVzz/h, for the isotope's tabulated quadrupole moment Q (Stone, IAEA, INDC(NDS)-0833, 2021). A site's number counts its element's sites in the structure's order."], "caution": "Some of these results are doubtful; see the notes after them.", "values": {"sites": {"Sc": {"Vzz_1e21_V_per_m2": -0.89, "asymmetry": 0.0, "Vzz_axis": "along c", "isotope": "45Sc", "quadrupole_coupling_size_MHz": 4.76, "highest_NQR_line_MHz": 1.02}, "Pd1": {"Vzz_1e21_V_per_m2": -11.9, "asymmetry": 0.0, "isotope": "105Pd", "quadrupole_coupling_size_MHz": 189, "highest_NQR_line_MHz": 56.8}, "Pd2": {"Vzz_1e21_V_per_m2": -3.17, "asymmetry": 0.14, "isotope": "105Pd", "quadrupole_coupling_size_MHz": 50.5, "highest_NQR_line_MHz": 15.1}, "Si": {"Vzz_1e21_V_per_m2": 0.14, "asymmetry": 0.0}}}, "structure": {"cell": {"a": 3.947, "c": 6.944}, "sites": [["Sc", "1a", 0, 0, 0], ["Pd", "1c", 0.5, 0.5, 0], ["Pd", "4i", 0, 0.5, 0.2944], ["Si", "1d", 0.5, 0.5, 0.5]], "relaxed_in": "r²SCAN", "starting_structure": "a calculated one from the Alexandria database"}, "ground_state": {"method": "r²SCAN", "program": "our DFT code", "energy_above_hull_meV_per_atom": 0, "magnetic_order": "none"}, "notes_on_the_results": {"notes": ["The gradient at Pd1 and Pd2 is what is left of large parts that cancel. In our repeats of gradients over 0.3 × 10²¹ V/m² that passed our other checks, our DFT code's and VASP's sizes differed by over a quarter at 3 of 36 sites of Pd and 12 of 55 of Pt.", "At Pd1, Pd2 and Si, a coarser mesh of k-points may change the gradient by up to a quarter, or by 0.04 × 10²¹ V/m² where it is small."]}, "run_times": {"this_property": ["Our DFT code, r²SCAN single point with electric field gradients (7 atoms, 3,600 k-points): 14 s on 16 vCPUs (AMD EPYC).", "Our DFT code, r²SCAN single point with electric field gradients (7 atoms, 1,728 k-points): 23 s on 4 vCPUs (AMD EPYC).", "Together these used 5.3 vCPU-minutes."]}}